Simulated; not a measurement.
{"formula": "ScZrFeSi2", "space_group": "C2/m", "property": "Bader charges", "method": {"name": "r²SCAN, with Bader's analysis of the density", "program": "our DFT code", "known_error": "In our tests on over 100 crystals, our DFT code's and VASP's mean charges of an element differed by 0.01 e in the median, and by about 0.3 e at most, in perchlorates, where our DFT code's match a calculation with all the electrons."}, "notes": ["Sites are numbered by element in the order of the structure's list, and are given only where an element's atoms differ by 0.05 e or more.", "A Bader charge is not an oxidation state: in a salt it's usually smaller, and in an alloy it also counts how the atoms share the space.", "Our own script averages the atoms' charges, and gives any maximum of the density on a bond between two like atoms of a non-metal or metalloid to those atoms.", "Electrons between the atoms, as in an electride, count as an atom's unless the density has a maximum there.", "The remaining notes are on the crystal's structure and ground state.", "r²SCAN puts the magnetic metals Cr, Fe and Co too low in energy beside many of their compounds, so one that has been made can seem unstable, most of all where that element is among its competing phases.", "r²SCAN can give a metal moments that are too large, or that the real one lacks, and can choose the wrong order."], "caution": "The crystal's structure or ground state is in some doubt; see the notes after the results.", "values": {"mean_charges_e": {"Sc": 1.5, "Zr": 1.46, "Fe": -0.52, "Si": -1.22}, "charges_of_unlike_sites_e": {"Si1": -0.87, "Si2": -1.57}, "mean_basin_volumes_Å3": {"Sc": 11.8, "Zr": 14.7, "Fe": 14.5, "Si": 20.6}}, "structure": {"cell": {"a": 9.917, "b": 3.957, "c": 9.539, "beta": 118.49}, "sites": [["Sc", "4i", 0.1878, 0, 0.1021], ["Zr", "4i", -0.0028, 0, 0.675], ["Fe", "4i", 0.2775, 0, 0.6295], ["Si", "4i", 0.3551, 0, 0.4303], ["Si", "4i", 0.488, 0, 0.1213]], "relaxed_in": "r²SCAN", "starting_structure": "a calculated one from the Open Quantum Materials Database"}, "ground_state": {"method": "r²SCAN", "program": "our DFT code", "energy_above_hull_meV_per_atom": 23, "magnetic_order": "antiferromagnetic"}, "notes_on_the_results": {"notes": ["The remaining notes are on the crystal's structure and ground state.", "In its magnetic order, a distortion shifts atoms by up to 0.04 Å, which is averaged out in the structure that is given."]}, "run_times": {"this_property": ["Our DFT code, r²SCAN single point with Bader charges (20 atoms, 288 k-points, spin-polarised): 1.8 min on 16 vCPUs (AMD EPYC)."]}}